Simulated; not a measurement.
{"formula": "Mg2ZnIrO6", "space_group": "R3", "property": "relaxed structure and formation energy", "method": {"name": "r²SCAN", "program": "dft", "known_error": "On oxides and halides in our tests, it missed measured formation enthalpies by 0.07 eV per atom and volumes by 1% on average. Its competing phases and elements may have used any of our builds. Put on one zero, their energies agreed within 0.13 meV per atom in nine of ten, but about one magnetic run in fifty ended in another state."}, "notes": ["A learned potential took the relaxation's first steps, and DFT finished it. No distortion of lower symmetry was looked for, except any that an order of spins or orbitals brings, so the crystal may be unstable against one.", "The values with spin–orbit coupling rest on a further run, with no atom moved and the spins started along c. All the others leave it out.", "The hull is built from a list of measured and predicted phases of these elements, in the same method. Most of those were relaxed by a learned potential and then loosely by DFT, which in a few left the potential's cell as it was.", "In our tests the cohesive energies of 22 transition metals missed by 0.4 eV per atom on average, and a compound carries its elements' errors in proportion.", "A label such as Mg1 counts that element's sites, in the structure's order.", "The formation energy is relative to hcp Mg, hcp Zn, fcc Ir and O₂ molecules.", "Our list of phases has no other structure of this formula, so none was compared.", "Its gap is called direct or indirect in the zone of the magnetic cell, which is twice as large as the crystal's primitive cell and folds its bands.", "With spin–orbit coupling a gap in r²SCAN is usually too narrow, so it needn't be nearer the real one than the gap without.", "The magnetic orders were compared without spin–orbit coupling, which is strong on Ir, and can change which is lowest.", "r²SCAN can choose the wrong magnetic order, or give one to a crystal that really has none."], "caution": "Some of these results are doubtful; see the notes after them.", "structure": {"cell": {"a": 5.132, "c": 13.807}, "sites": [["Mg", "3a", 0, 0, 0], ["Mg", "3a", 0, 0, 0.4936], ["Zn", "3a", 0, 0, 0.2154], ["Ir", "3a", 0, 0, 0.6955], ["O", "9b", 0, 0.7052, 0.6043], ["O", "9b", 0.0289, 0.3341, 0.7652]], "relaxed_in": "r²SCAN", "before_relaxation": {"source": "a calculated one from the Alexandria database", "space_group": "R3", "cell": {"a": 5.203, "c": 14.02}, "sites": [["Mg", "3a", 0, 0, 0], ["Mg", "3a", 0, 0, 0.4935], ["Zn", "3a", 0, 0, 0.2167], ["Ir", "3a", 0, 0, 0.6951], ["O", "9b", 0.0023, 0.7066, 0.6036], ["O", "9b", 0.0277, 0.3339, 0.7645]]}}, "values": {"formation_energy_eV_per_atom": -1.79, "energy_above_hull_meV_per_atom": 38, "cohesive_energy_eV_per_atom": 4.7, "band_gap_eV": 0.69, "gap_is_direct": false, "least_direct_gap_eV": 0.81, "density_g_per_cm3": 6.36, "volume_Å3_per_atom": 10.5, "magnetic_order": "antiferromagnetic", "net_moment_μB_per_formula_unit": 0.0, "formation_energy_with_spin_orbit_eV_per_atom": -1.798, "band_gap_with_spin_orbit_eV": 0.55, "dimensions_of_bonding": 3, "is_polar": true, "nearest_neighbours_Å": {"Ir–O": 1.91, "Zn–O": 1.97, "Mg–O": 2.01}, "neighbours": {"Mg1": "6 O (3 at 2.01 and 3 at 2.13 Å) [MgO₆ octahedron, angles 80 to 103°]", "Mg2": "6 O (3 at 2.04 and 3 at 2.15 Å) [MgO₆ octahedron, angles 75 to 104°]", "Zn": "6 O (3 at 1.97 and 3 at 2.30 Å) [ZnO₆ octahedron, uneven bonds, angles 76 to 106°]", "Ir": "6 O (3 at 1.91 and 3 at 1.97 Å) [IrO₆ octahedron, angles 83 to 97°]", "O1": "1 Ir at 1.97 Å, 1 Zn at 1.97 Å and 2 Mg at 2.01 and 2.15 Å", "O2": "1 Ir at 1.91 Å, 2 Mg at 2.04 and 2.13 Å and 1 Zn at 2.30 Å"}, "shortest_distances_of_other_pairs_Å": {"Mg–Ir": 2.79, "Mg–Zn": 2.97, "Zn–Ir": 3.59, "Mg–Mg": 3.7}, "lowest_mixture_of_other_formulas": [{"formula": "MgIr2O6", "space_group": "P4_2/mnm", "share_of_atoms": 0.45, "formation_energy_eV_per_atom": -1.348, "structure_is_by_analogy": true}, {"formula": "MgO", "space_group": "Fm-3m", "share_of_atoms": 0.3, "formation_energy_eV_per_atom": -2.973, "structure_is_from": "the Materials Project"}, {"formula": "ZnO", "space_group": "P6_3mc", "share_of_atoms": 0.2, "formation_energy_eV_per_atom": -1.636, "structure_is_from": "the Materials Project"}, {"formula": "O2", "space_group": "C2/m", "share_of_atoms": 0.05, "formation_energy_eV_per_atom": -0.028, "structure_is_from": "the Materials Project"}], "energy_above_that_mixture_meV_per_atom": 38}, "notes_on_the_results": {"notes": ["Through its 6 O, Mg1 shares a face with 1 Zn, edges with 3 Ir, and corners with 6 Mg (Mg–O–Mg 125 to 132°) and 3 Zn. Through its 6 O, Mg2 shares a face with 1 Ir, edges with 3 Zn, and corners with 6 Mg (Mg–O–Mg 125 to 132°) and 3 Ir. Through its 6 O, Zn shares a face with 1 Mg, edges with 3 Mg, and corners with 3 Mg and 6 Ir. Through its 6 O, Ir shares a face with 1 Mg, edges with 3 Mg, and corners with 3 Mg and 6 Zn.", "The magnetic order is undecided, since the states that were compared may fill their orbitals differently.", "Without a U, the gap in r²SCAN of a compound with moments on an open d shell can be several times too narrow."]}, "run_times": {"relaxation_and_ground_state": ["The learned potential PET-MAD, first guess at the structure, which DFT may not use (10 atoms): 14 s on 4 vCPUs (Intel Xeon).", "r²SCAN single point, 5 runs: from 7 s (10 atoms, 5×5×5 k-mesh, light settings) to 11 s (20 atoms, 64 k-points, spin-polarised, light settings) on 4 vCPUs (AMD EPYC), summing to 45 s.", "r²SCAN single point, 5 runs (spin-polarised): from 8 s (20 atoms, 64 k-points, light settings) to 28 s (20 atoms, 192 k-points) on 16 vCPUs (AMD EPYC), summing to 66 s.", "r²SCAN relaxation, 2 runs (spin-polarised): 13 s (10 atoms, 6×6×6 k-mesh, 6 steps) and 22 s (20 atoms, 90 k-points, 5 steps) on 16 vCPUs (AMD EPYC).", "r²SCAN single point with band energies, 3 runs (20 atoms, spin-polarised): from 11 s (60 k-points, bands at 12 k-points) to 67 s (192 k-points, bands at 305 k-points) on 16 vCPUs (AMD EPYC), summing to 1.8 min.", "r²SCAN+SOC single point with band energies, 2 runs (20 atoms, 60 k-points): 27 s (with a search for the band edges over many further k-points) and 32 s (bands at 12 k-points) on 16 vCPUs (AMD EPYC).", "Together these used 75 vCPU-minutes."]}}